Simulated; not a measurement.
{"formula": "Zr2Co21B6", "space_group": "Fm-3m", "property": "electric field gradients and quadrupole couplings", "method": {"name": "r²SCAN", "program": "dft", "known_error": "In our tests on 74 crystals, none a known magnet or with a U, 83 quadrupole couplings lay typically 10% from the measured ones, but small ones can be far off, and in four salts with nearly degenerate d orbitals Fe's Mössbauer splittings were mostly 1.6 to 3 times too large."}, "notes": ["The gradients are for atoms at rest. Vzz is the tensor's principal value of largest size. A coupling is the size of eQVzz/h, for the isotope's tabulated quadrupole moment Q (Stone, IAEA, INDC(NDS)-0833, 2021). A site's number counts its element's sites in the structure's order.", "The gradients are those of the magnetic state, whose order, uneven filling of the orbitals or slight distortion can give a site a gradient or an asymmetry that the structure's symmetry forbids. Where it makes a site's atoms differ, the largest is given. An NQR line leaves out the hyperfine field of that order, which would split it.", "The remaining notes are on the crystal's structure and ground state.", "r²SCAN puts the magnetic metals Cr, Fe and Co too low in energy beside many of their compounds, so one that has been made can seem unstable, most of all where that element is among its competing phases.", "r²SCAN can give a metal moments that are too large, or that the real one lacks, and can choose the wrong order."], "caution": "Some of these results are doubtful; see the notes after them.", "structure": {"cell": {"a": 10.542}, "sites": [["Zr", "8c", 0.25, 0.25, 0.25], ["Co", "4a", 0, 0, 0], ["Co", "32f", 0.3865, 0.3865, 0.3865], ["Co", "48h", 0, 0.1717, 0.1717], ["B", "24e", 0.2704, 0, 0]], "relaxed_in": "r²SCAN", "starting_structure": "a measured one from the Crystallography Open Database"}, "values": {"sites": {"Zr": {"Vzz_1e21_V_per_m2": 0.0}, "Co1": {"Vzz_1e21_V_per_m2": 0.0}, "Co2": {"Vzz_1e21_V_per_m2": null}, "Co3": {"Vzz_1e21_V_per_m2": 4.88, "asymmetry": 0.51, "isotope": "59Co", "quadrupole_coupling_size_MHz": 49.6, "highest_NQR_line_MHz": 10.3}, "B": {"Vzz_1e21_V_per_m2": 0.31, "asymmetry": 0.0, "Vzz_axis": "along ⟨100⟩", "isotope": "11B", "quadrupole_coupling_size_MHz": 0.304, "highest_NQR_line_MHz": 0.152}}}, "ground_state": {"method": "r²SCAN", "program": "dft", "energy_above_hull_meV_per_atom": 55, "magnetic_order": "ferromagnetic"}, "notes_on_the_results": {"notes": ["In 10²¹ V/m², Vzz comes out as +0.05 (asymmetry 0.00) at Co2. That isn't given as a value, since it changes much with the k-points.", "Among the atoms of B, Vzz lies along 3 different directions.", "By Löwdin's projections, B's p orbital along the axis of Vzz holds 0.99 electrons, and the two across it 1.02 each on average. These counts move charge from anions to cations, so they compare only between sites with like neighbours, and to about 0.03 electron. In our tests an imbalance of under 0.2 electron followed the gradient poorly.", "At Co3, a coarser mesh of k-points may change the gradient by up to a quarter, or by 0.04 × 10²¹ V/m² where it is small."]}, "run_times": {"this_property": ["r²SCAN single point with electric field gradients, 2 runs (29 atoms, spin-polarised): 86 s (7×7×7 k-mesh) and 98 s (6×6×6 k-mesh) on 16 vCPUs (AMD EPYC).", "r²SCAN single point (29 atoms, 7×7×7 k-mesh, spin-polarised): 2.1 min on 16 vCPUs (AMD EPYC).", "Together these used 83 vCPU-minutes."]}}